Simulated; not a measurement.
{"formula": "KLaCdO3", "space_group": "P2_1/m", "property": "electric field gradients and quadrupole couplings", "method": {"name": "r²SCAN", "program": "dft", "known_error": "In our tests on 74 crystals, 83 quadrupole couplings of various elements lay typically 10% from the measured ones, and within 25% four times in five, though small ones can be far off."}, "notes": ["The gradients are for atoms at rest. Vzz is the tensor's principal value of largest size. A coupling is the size of eQVzz/h, for the isotope's tabulated quadrupole moment Q (Stone, IAEA, INDC(NDS)-0833, 2021). A site's number counts its element's sites in the structure's order.", "The remaining notes are on the crystal's structure and ground state.", "The gap in r²SCAN is typically 20 to 30% too narrow, by our tests."], "caution": "Some of these results are doubtful; see the notes after them.", "structure": {"cell": {"a": 6.272, "b": 3.611, "c": 8.519, "beta": 91.3}, "sites": [["K", "2e", 0.0782, 0.25, 0.1668], ["La", "2e", 0.4213, 0.25, 0.8125], ["Cd", "2e", 0.7684, 0.25, 0.5058], ["O", "2e", 0.1018, 0.25, 0.6418], ["O", "2e", 0.4261, 0.25, 0.3473], ["O", "2e", 0.6946, 0.25, 0.0228]], "relaxed_in": "r²SCAN", "starting_structure": "a calculated one from the Alexandria database"}, "values": {"sites": {"K": {"Vzz_1e21_V_per_m2": 1.83, "asymmetry": 0.98, "isotope": "39K", "quadrupole_coupling_size_MHz": 2.66, "highest_NQR_line_MHz": 1.53}, "La": {"Vzz_1e21_V_per_m2": 13.8, "asymmetry": 0.06, "Vzz_axis": "at 65° to its shortest bond (to O)", "isotope": "139La", "quadrupole_coupling_size_MHz": 68.7, "highest_NQR_line_MHz": 14.7}, "Cd": {"Vzz_1e21_V_per_m2": 5.3, "asymmetry": 0.25}, "O1": {"Vzz_1e21_V_per_m2": -1.63, "asymmetry": 0.6, "isotope": "17O", "quadrupole_coupling_size_MHz": 1.01, "highest_NQR_line_MHz": 0.286}, "O2": {"Vzz_1e21_V_per_m2": -1.62, "asymmetry": 0.64, "isotope": "17O", "quadrupole_coupling_size_MHz": 1.0, "highest_NQR_line_MHz": 0.281}, "O3": {"Vzz_1e21_V_per_m2": 0.98, "asymmetry": 0.26, "isotope": "17O", "quadrupole_coupling_size_MHz": 0.607, "highest_NQR_line_MHz": 0.18}}}, "ground_state": {"method": "r²SCAN", "program": "dft", "energy_above_hull_meV_per_atom": 54, "magnetic_order": "none"}, "notes_on_the_results": {"notes": ["Where the asymmetry is near 1, Vzz's sign and axis say little."]}, "run_times": {"this_property": ["r²SCAN single point with electric field gradients (12 atoms, 180 k-points): 37 s on 4 vCPUs (Intel Xeon)."]}}